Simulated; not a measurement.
{"material": "amorphous SiO₂/largely crystalline HfO₂ with an oxide layer of 50% Ce and 50% Li", "family": "dipole layers between amorphous silica and largely crystalline hafnia", "design": {"dopant": "Li", "codopant": "Ce", "share": 50}, "added_cations_1e14_per_cm2": {"Ce": 3.63, "Li": 3.63}, "method": "Learned potentials made this structure. NEP89 quenched the two films, and PET-MAD relaxed them, and then, with every mass set to 25 u, melted the middle of the stack at 5000 K, held it at 3200 K for 4.5 ps, cooled it to 1400 K in 9 ps and then to 100 K, and relaxed it. r²SCAN at 500 eV (PAW, Γ point, dipole correction) then relaxed it for up to 12 steps, towards 0.12 eV/Å. Atoms tagged 0 stayed where the potentials put them, and those tagged 2 moved as one body. The undoped stacks' and crystalline oxides' values were calculated beforehand in the DFT code, with the same PAW files. A threshold shift is the vacuum step of a blank, which is the same stack with a layer of HfO₂, less this stack's.", "check_against_measurements": "This method missed its check: for six elements, differences between mean shifts were 0.32 V off, where 0.25 was allowed and predicting no change gives 0.44. That supports a large change's direction, and not its size. The other quantities are unchecked. No measured shift was compared for Ce. No measured shift was compared for Li.", "limits": "There is no silicon channel, gate metal or fixed charge, and the layer was put at the interface by hand. The potentials have no explicit long-range electrostatics. PET-MAD's energies favour large dipoles more than r²SCAN's do, so it probably exaggerates differences between layers. The slab's free faces can set its gap. The melt's height is fixed by an assumed volume for each oxide, which the added thickness mostly repeats.", "note": "This is one small glass. Its step scatters from glass to glass by 0.6 to 1.2 V, depending on the layer, so only the mean of many is a prediction. A state's shares are as the DFT code divides it among the atoms, and another division would give other shares.", "zero_of_the_shifts": "The blank only adds HfO₂ to HfO₂, which should shift nothing, yet its vacuum step lies 0.26 ± 0.05 V from that of the stack with no layer, for an unknown cause. So the zero of these shifts is unsure by about that much, and those from the blank were mostly more negative than the measured ones.", "threshold_shift_of_all_cells_V": {"mean": -0.729, "standard_error": 0.064, "cells": 121, "mean_from_the_stack_with_no_layer": -0.467}, "r2SCAN": {"vacuum_step_hafnia_less_silica_eV": -0.991, "slab_gap_eV": 1.696, "highest_filled_state_shares": {"Si": 0.0, "O": 0.96, "Hf": 0.04, "Li": 0.0, "Ce": 0.0}, "lowest_empty_state_shares": {"Si": 0.0, "O": 0.04, "Hf": 0.0, "Li": 0.0, "Ce": 0.95}, "threshold_shift_V": -0.861, "largest_force_left_eV_per_angstrom": 0.117, "dopants": {"Ce": {"effective_coordination_number": 5.72, "oxygen_bond_angstrom": 2.277, "share_of_its_oxygens_on_Si": 0.42, "share_of_its_oxygens_on_Hf": 0.53}, "Li": {"effective_coordination_number": 3.26, "oxygen_bond_angstrom": 1.915, "share_of_its_oxygens_on_Si": 0.4, "share_of_its_oxygens_on_Hf": 0.53}}, "Si_O_Si_bridges": 43, "oxygens_on_one_Si": 10, "O_O_bonds": 0}, "structure_from_the_learned_potentials": {"cell_angstrom": [10.5, 10.5, 28.0], "elements": "Si Si Si O O O O O Si O O O O O O O O O Si O Si O O O Si O O O O O Si O Si O O Si Si O Si Si Si O O O Si O O O Si O O Si O Si Si O O O O O O O O Si O O O Si Si O Si Si Hf O O Hf Hf O Hf O O O O O O Hf O Hf O Hf Hf O O Hf Hf O O O O Hf O O Hf O O O O Hf Hf Hf O Hf O O O O O Hf O O O O O Hf O Hf Hf O Hf O O O Hf O Hf O O O O O Hf O O O Li O O O O O Ce Ce O O O Ce Li O Li Ce Li O", "tags": "101000110010010110110100101010110101100011110110011011010001100101011000122122212221121222221212122211121121112211112121112121221111222221211121111111111111111111", "positions_angstrom": [[6.438, 7.646, 10.958], [5.356, 6.507, 5.688], [5.521, 1.626, 9.026], [4.18, 5.397, 5.527], [1.628, 4.806, 5.456], [1.114, 8.47, 7.622], [4.864, 2.469, 10.231], [5.84, 4.837, 9.764], [8.049, 5.33, 5.9], [6.78, 2.412, 8.353], [7.823, 0.972, 11.683], [6.089, 2.103, 5.836], [2.906, 4.525, 7.751], [2.862, 9.364, 15.008], [0.042, 10.028, 5.824], [1.422, 1.189, 10.361], [4.811, 4.424, 12.24], [6.75, 5.894, 5.095], [2.119, 4.623, 9.149], [7.329, 9.008, 11.215], [1.043, 8.726, 6.03], [5.57, 7.939, 9.596], [2.514, 9.02, 5.471], [9.442, 9.755, 8.156], [0.459, 1.989, 9.305], [4.476, 9.098, 7.374], [3.064, 7.501, 11.167], [7.927, 3.803, 6.408], [0.432, 0.161, 12.659], [8.487, 1.21, 6.605], [7.405, 4.939, 10.227], [2.959, 0.473, 12.566], [0.017, 8.71, 8.78], [9.349, 2.773, 12.663], [3.513, 2.834, 5.814], [1.588, 1.088, 12.014], [8.587, 2.37, 11.325], [0.571, 7.324, 5.37], [4.574, 1.642, 6.188], [4.758, 7.742, 8.208], [4.733, 4.024, 10.682], [9.49, 2.049, 10.013], [6.083, 0.286, 9.727], [5.497, 7.41, 12.227], [0.358, 5.767, 5.809], [0.998, 3.486, 9.187], [1.185, 8.654, 9.941], [5.62, 6.753, 7.271], [9.351, 6.058, 8.334], [1.4, 6.008, 9.62], [8.723, 4.896, 9.27], [4.083, 9.208, 5.794], [3.221, 4.456, 10.312], [0.121, 3.085, 13.592], [9.804, 0.37, 7.028], [9.572, 7.439, 9.114], [4.896, 7.964, 5.069], [0.142, 5.61, 7.43], [4.504, 1.344, 7.792], [5.403, 10.497, 12.289], [10.391, 2.268, 14.998], [0.369, 1.413, 7.732], [4.37, 0.25, 5.37], [0.587, 5.568, 15.245], [9.456, 5.36, 5.073], [0.219, 4.653, 13.928], [3.315, 7.041, 8.375], [2.283, 7.371, 9.766], [6.594, 10.476, 11.247], [8.207, 6.273, 7.22], [3.06, 4.377, 6.128], [7.349, 2.369, 6.817], [7.676, 10.371, 15.582], [9.905, 5.114, 22.875], [6.408, 7.921, 22.93], [8.219, 10.228, 18.848], [1.158, 9.072, 22.499], [9.907, 10.364, 22.876], [8.156, 3.822, 22.504], [1.04, 1.433, 17.38], [1.157, 7.603, 21.109], [1.155, 5.078, 20.917], [2.905, 5.115, 22.87], [10.078, 3.727, 18.78], [10.042, 6.774, 15.477], [2.907, 1.239, 21.4], [9.933, 0.996, 19.344], [8.159, 9.072, 22.503], [6.404, 2.672, 22.931], [6.406, 1.236, 21.406], [1.156, 3.823, 22.498], [8.154, 2.351, 21.117], [0.562, 9.33, 16.746], [2.907, 6.489, 21.4], [9.887, 2.732, 16.988], [4.665, 10.328, 20.918], [6.439, 1.51, 15.478], [2.908, 7.925, 22.926], [4.662, 5.079, 20.919], [4.657, 3.822, 22.501], [2.776, 9.099, 18.503], [4.826, 6.223, 17.293], [1.036, 10.182, 18.662], [8.157, 7.602, 21.114], [7.492, 6.414, 10.889], [9.869, 8.975, 18.942], [8.156, 5.075, 20.92], [9.822, 7.586, 17.342], [6.418, 2.31, 17.492], [4.577, 9.997, 18.781], [4.659, 7.603, 21.112], [9.904, 1.236, 21.403], [6.435, 8.998, 19.149], [9.861, 6.267, 19.191], [4.507, 6.965, 14.604], [2.549, 3.728, 18.522], [8.156, 10.326, 20.921], [8.164, 4.88, 18.766], [6.406, 5.113, 22.878], [6.389, 6.236, 19.327], [6.416, 3.783, 18.978], [0.528, 4.5, 16.546], [1.155, 10.328, 20.916], [3.103, 2.11, 17.344], [9.91, 7.924, 22.927], [6.403, 7.522, 17.763], [4.66, 9.072, 22.501], [1.154, 2.351, 21.109], [1.178, 5.26, 18.702], [4.711, 0.878, 17.35], [6.536, 1.072, 19.18], [6.14, 9.494, 14.713], [6.408, 6.486, 21.404], [4.657, 2.353, 21.111], [9.906, 6.487, 21.402], [6.407, 10.362, 22.879], [2.908, 10.365, 22.869], [7.98, 8.937, 17.057], [2.905, 2.675, 22.924], [4.688, 3.413, 17.205], [4.587, 4.872, 18.739], [2.855, 1.056, 19.221], [9.907, 2.674, 22.928], [9.253, 10.113, 14.526], [9.178, 10.176, 12.64], [7.563, 3.59, 11.106], [8.389, 1.05, 17.208], [1.244, 6.868, 17.504], [8.078, 6.382, 17.384], [2.088, 6.136, 14.925], [3.14, 7.648, 16.444], [4.554, 0.469, 14.405], [8.067, 3.598, 17.078], [2.896, 1.571, 15.383], [1.403, 2.588, 12.714], [0.964, 0.018, 14.955], [3.761, 9.465, 11.674], [4.928, 8.778, 17.115], [0.996, 2.496, 19.275], [3.702, 6.184, 12.988], [5.996, 7.872, 13.932], [2.969, 6.119, 19.332]]}, "structure_after_r2SCAN": {"cell_angstrom": [10.5, 10.5, 28.0], "elements": "Si Si Si O O O O O Si O O O O O O O O O Si O Si O O O Si O O O O O Si O Si O O Si Si O Si Si Si O O O Si O O O Si O O Si O Si Si O O O O O O O O Si O O O Si Si O Si Si Hf O O Hf Hf O Hf O O O O O O Hf O Hf O Hf Hf O O Hf Hf O O O O Hf O O Hf O O O O Hf Hf Hf O Hf O O O O O Hf O O O O O Hf O Hf Hf O Hf O O O Hf O Hf O O O O O Hf O O O Li O O O O O Ce Ce O O O Ce Li O Li Ce Li O", "tags": "101000110010010110110100101010110101100011110110011011010001100101011000122122212221121222221212122211121121112211112121112121221111222221211121111111111111111111", "positions_angstrom": [[6.503, 7.558, 10.884], [5.356, 6.507, 5.688], [5.548, 1.577, 9.002], [4.18, 5.397, 5.527], [1.628, 4.806, 5.456], [1.114, 8.47, 7.622], [4.879, 2.383, 10.225], [5.876, 4.744, 9.682], [8.049, 5.33, 5.9], [6.78, 2.412, 8.353], [7.894, 0.853, 11.581], [6.089, 2.103, 5.836], [2.906, 4.525, 7.751], [3.01, 9.134, 14.724], [0.042, 10.028, 5.824], [1.539, 1.098, 10.185], [4.926, 4.329, 12.185], [6.75, 5.894, 5.095], [2.149, 4.614, 9.164], [7.444, 8.895, 11.082], [1.043, 8.726, 6.03], [5.595, 7.917, 9.572], [2.514, 9.02, 5.471], [9.442, 9.755, 8.156], [0.518, 1.97, 9.266], [4.476, 9.098, 7.374], [3.108, 7.509, 11.117], [7.927, 3.803, 6.408], [0.536, 0.05, 12.44], [8.487, 1.21, 6.605], [7.44, 4.834, 10.159], [3.064, 0.309, 12.38], [0.017, 8.71, 8.78], [9.426, 2.66, 12.537], [3.513, 2.834, 5.814], [1.722, 0.952, 11.817], [8.626, 2.265, 11.233], [0.571, 7.324, 5.37], [4.574, 1.642, 6.188], [4.758, 7.742, 8.208], [4.789, 3.949, 10.634], [9.543, 1.966, 9.942], [6.164, 0.22, 9.615], [5.546, 7.316, 12.131], [0.358, 5.767, 5.809], [1.033, 3.476, 9.227], [1.176, 8.632, 9.942], [5.62, 6.753, 7.271], [9.351, 6.058, 8.334], [1.422, 5.989, 9.648], [8.766, 4.836, 9.22], [4.083, 9.208, 5.794], [3.285, 4.456, 10.307], [0.252, 2.924, 13.388], [9.804, 0.37, 7.028], [9.571, 7.436, 9.113], [4.896, 7.964, 5.069], [0.142, 5.61, 7.43], [4.504, 1.344, 7.792], [5.493, 10.322, 12.133], [10.554, 2.079, 14.77], [0.369, 1.413, 7.732], [4.37, 0.25, 5.37], [0.706, 5.382, 15.002], [9.456, 5.36, 5.073], [0.344, 4.498, 13.675], [3.315, 7.041, 8.375], [2.285, 7.366, 9.75], [6.693, 10.353, 11.111], [8.207, 6.273, 7.22], [3.06, 4.377, 6.128], [7.349, 2.369, 6.817], [7.835, 10.138, 15.291], [10.026, 4.847, 22.558], [6.53, 7.654, 22.613], [8.345, 9.98, 18.545], [1.28, 8.805, 22.182], [10.028, 10.096, 22.559], [8.277, 3.554, 22.187], [1.163, 1.186, 17.097], [1.278, 7.335, 20.792], [1.276, 4.81, 20.6], [3.027, 4.847, 22.553], [10.194, 3.485, 18.496], [10.178, 6.605, 15.186], [3.028, 0.971, 21.083], [10.046, 0.759, 19.02], [8.28, 8.804, 22.186], [6.525, 2.404, 22.614], [6.527, 0.968, 21.088], [1.277, 3.555, 22.181], [8.276, 2.083, 20.8], [0.73, 9.1, 16.462], [3.029, 6.221, 21.083], [9.996, 2.478, 16.738], [4.786, 10.06, 20.601], [6.56, 1.266, 15.152], [3.029, 7.657, 22.609], [4.783, 4.811, 20.602], [4.778, 3.554, 22.184], [2.928, 8.877, 18.216], [4.942, 6.007, 17.025], [1.167, 9.941, 18.367], [8.279, 7.334, 20.797], [7.527, 6.307, 10.824], [9.998, 8.739, 18.644], [8.277, 4.807, 20.603], [9.932, 7.347, 17.067], [6.53, 2.085, 17.174], [4.75, 9.794, 18.474], [4.78, 7.335, 20.795], [10.026, 0.968, 21.086], [6.576, 8.733, 18.862], [9.961, 6.021, 18.874], [4.634, 6.742, 14.482], [2.652, 3.489, 18.21], [8.277, 10.058, 20.604], [8.271, 4.638, 18.452], [6.527, 4.845, 22.56], [6.525, 5.972, 19.006], [6.529, 3.52, 18.668], [0.622, 4.31, 16.287], [1.276, 10.06, 20.599], [3.212, 1.883, 17.05], [10.031, 7.656, 22.609], [6.531, 7.283, 17.464], [4.782, 8.805, 22.184], [1.276, 2.084, 20.792], [1.288, 5.018, 18.407], [4.822, 0.652, 16.993], [6.617, 0.794, 18.839], [6.324, 9.217, 14.474], [6.529, 6.218, 21.087], [4.778, 2.085, 20.794], [10.027, 6.219, 21.085], [6.528, 10.095, 22.562], [3.029, 10.097, 22.552], [8.116, 8.705, 16.767], [3.026, 2.407, 22.607], [4.802, 3.184, 16.891], [4.704, 4.627, 18.432], [3.002, 0.818, 18.905], [10.028, 2.406, 22.611], [9.418, 9.884, 14.263], [9.32, 9.942, 12.391], [7.59, 3.476, 11.025], [8.51, 0.818, 16.912], [1.348, 6.645, 17.237], [8.191, 6.142, 17.062], [2.215, 5.938, 14.698], [3.252, 7.448, 16.261], [4.694, 0.186, 14.238], [8.187, 3.355, 16.779], [2.976, 1.334, 15.107], [1.527, 2.455, 12.497], [1.117, -0.182, 14.68], [3.881, 9.306, 11.548], [5.069, 8.576, 16.829], [1.118, 2.255, 18.979], [3.763, 6.073, 12.842], [6.152, 7.551, 13.831], [3.093, 5.875, 19.004]]}, "run_times": ["melt and quench of 2 cells with the learned potential PET-MAD, 64 runs (162 atoms): 2,129 to 5,358 s each on 4 vCPUs (AMD EPYC, Intel Xeon).", "r²SCAN relaxation, 128 runs (162 atoms): 332 to 5,263 s each on 16 vCPUs (AMD EPYC, Intel Xeon).", "HSE06 single point, 4 runs (162 atoms): 456 to 1,578 s each on 16 vCPUs (AMD EPYC, Intel Xeon)."]}